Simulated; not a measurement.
{"formula": "Na15SnGe8P", "space_group": "Cmcm", "property": "electric field gradients and quadrupole couplings", "method": {"name": "r²SCAN", "program": "dft", "known_error": "In our tests on 74 crystals, 83 quadrupole couplings of various elements lay typically 10% from the measured ones, and within 25% four times in five, though small ones can be far off."}, "notes": ["The gradients are for atoms at rest. Vzz is the tensor's principal value of largest size. A coupling is the size of eQVzz/h, for the isotope's tabulated quadrupole moment Q (Stone, IAEA, INDC(NDS)-0833, 2021). A site's number counts its element's sites in the structure's order.", "Spin–orbit coupling is left out, which can move the gradients at and beside Sn. In our tests it moved some heavy elements' by next to nothing, and Bi's in Bi₂Se₃ by over half."], "caution": "Some of these results are doubtful; see the notes after them.", "structure": {"cell": {"a": 17.419, "b": 12.832, "c": 11.144}, "sites": [["Na", "4c", 0, 0.431, 0.25], ["Na", "8f", 0, 0.2507, 0.5035], ["Na", "8g", 0.0831, 0.8529, 0.25], ["Na", "8g", 0.0933, 0.1035, 0.25], ["Na", "16h", 0.1314, 0.4126, 0.6169], ["Na", "16h", 0.1886, 0.1322, 0.5029], ["Sn", "4a", 0, 0, 0], ["Ge", "8g", 0.2461, 0.7429, 0.25], ["Ge", "8g", 0.2494, 0.9452, 0.25], ["Ge", "16h", 0.1471, 0.3369, 0.1369], ["P", "4c", 0, 0.655, 0.25]], "relaxed_in": "r²SCAN", "starting_structure": "a calculated one from the Materials Project"}, "values": {"sites": {"Na1": {"Vzz_1e21_V_per_m2": 1.47, "asymmetry": 0.47, "Vzz_axis": "along c", "isotope": "23Na", "quadrupole_coupling_size_MHz": 3.7, "highest_NQR_line_MHz": 1.92}, "Na2": {"Vzz_1e21_V_per_m2": -0.99, "asymmetry": 0.63, "Vzz_axis": "at 27° to its shortest bond (to P)", "isotope": "23Na", "quadrupole_coupling_size_MHz": 2.5, "highest_NQR_line_MHz": 1.33}, "Na3": {"Vzz_1e21_V_per_m2": -0.86, "asymmetry": 0.64, "Vzz_axis": "towards a neighbouring P", "isotope": "23Na", "quadrupole_coupling_size_MHz": 2.15, "highest_NQR_line_MHz": 1.15}, "Na4": {"Vzz_1e21_V_per_m2": 0.86, "asymmetry": 0.02, "Vzz_axis": "towards a neighbouring Ge", "isotope": "23Na", "quadrupole_coupling_size_MHz": 2.17, "highest_NQR_line_MHz": 1.09}, "Na5": {"Vzz_1e21_V_per_m2": -1.13, "asymmetry": 0.66, "Vzz_axis": "towards a neighbouring P", "isotope": "23Na", "quadrupole_coupling_size_MHz": 2.85, "highest_NQR_line_MHz": 1.53}, "Na6": {"Vzz_1e21_V_per_m2": 1.03, "asymmetry": 0.47, "Vzz_axis": "at 85° to its shortest bond (to Ge)", "isotope": "23Na", "quadrupole_coupling_size_MHz": 2.59, "highest_NQR_line_MHz": 1.34}, "Sn": {"Vzz_1e21_V_per_m2": 7.5, "asymmetry": 0.71}, "Ge1": {"Vzz_1e21_V_per_m2": -1.18, "asymmetry": 0.93, "isotope": "73Ge", "quadrupole_coupling_size_MHz": 5.59, "highest_NQR_line_MHz": 0.863}, "Ge2": {"Vzz_1e21_V_per_m2": 4.43, "asymmetry": 0.96, "isotope": "73Ge", "quadrupole_coupling_size_MHz": 21.0, "highest_NQR_line_MHz": 3.22}, "Ge3": {"Vzz_1e21_V_per_m2": 1.78, "asymmetry": 0.83, "isotope": "73Ge", "quadrupole_coupling_size_MHz": 8.43, "highest_NQR_line_MHz": 1.32}, "P": {"Vzz_1e21_V_per_m2": 1.74, "asymmetry": 0.33}}}, "ground_state": {"method": "r²SCAN", "program": "dft", "energy_above_hull_meV_per_atom": 0, "magnetic_order": "none"}, "notes_on_the_results": {"notes": ["Where the asymmetry is near 1, Vzz's sign and axis say little.", "The remaining notes are on the crystal's structure and ground state.", "The ground state's band edges weren't searched for again with spin–orbit coupling, so its gap with that may be too wide.", "In r²SCAN, a gap as narrow as this crystal's is often half the real one, or less."]}, "run_times": {"this_property": ["r²SCAN single point with electric field gradients (50 atoms, 36 k-points): 38 s on 16 vCPUs (Intel Xeon)."]}}